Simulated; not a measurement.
{"reaction": "Cr(dmp)3 → Cr(dmp)2 + dmp", "what": "Loss of dmp from tris(3-dimethylaminopropyl)chromium as a radical, in the gas", "ligands": {"dmp": "3-dimethylaminopropyl"}, "about": "Each species is calculated as one uncharged molecule in vacuum, in its lowest form found, whatever its form in a real solid, liquid or vapour. Molecules are chosen to fill series, and some have never been made.", "series": ["Loss of dmp from M(dmp)3 as a radical, in the gas", "Loss of X from CrX3 as a radical, in the gas"], "method": {"program": "The DFT code, in Gaussian basis sets, with all electrons and scalar relativity (X2C).", "structures": "Shapes, conformers and spins were searched with the learned potential OrbMol-v2. The lowest few of each spin were then relaxed in PBE0-D3(BJ), which also gave the harmonic vibrations. That used x2c-TZVPPall on C and H, and the energies' basis on other atoms.", "energies": "Single points on those structures, each with a search for lower electronic states, in x2c-TZVPPall (quadruple zeta from K on) with added diffuse functions, and with no counterpoise correction. Open shells are unrestricted, and so is a singlet where that lowers it. Each species has the spin that is lowest in ωB97M-V, which is the main method. ωB97M(2) is a double hybrid. Its second-order term can fail badly for a partly filled d shell, above all in the first row.", "thermal_terms": "An ideal gas at 1 bar, of rigid rotors with PBE0-D3(BJ)'s unscaled harmonic vibrations. The entropy of modes under about 100 cm⁻¹ is damped by Grimme's formula. Only one conformer counts, so entropies and free energies of floppy molecules are rough. All the methods share these terms, and the spin–orbit shift.", "charges_and_bond_orders": "Intrinsic charges and spin populations come from the DFT code's own form of intrinsic atomic orbitals, and bond orders are Wiberg–Mayer indices in similar orbitals.", "spin_orbit_coupling": "Only degenerate radicals' first-order lowering is counted, from their PBE0 orbitals, or for a free atom from the DFT code's built-in PBE atom."}, "check_against_measurements": "This reaction counts as unchecked, as the check had too few cases like it. On 30 measured transition metals' bond enthalpies (nearly all to F, Cl or methyl, and none of them to Zr or Hf), ωB97M-V is off by a mean of 18 kJ/mol (4.8%), and passes the marks that were set beforehand.", "check_of_the_search": "Of 139 random reactions that were searched again, with 2.5 times the effort and other random starts, 0 of 263 species and 2 of 32 saddles came out over 4 kJ/mol lower. The largest fall in a barrier was 41 kJ/mol (13%). The reaction enthalpies moved by a mean of 0.1 kJ/mol (0.04%). That leaves out 1 whose repeat hadn't ended.", "products_less_reactants": {"enthalpy_at_298_K_kJ_per_mol": {"ωB97M-V": 158.5, "PBE0-D3(BJ)": 148.7, "r²SCAN-D4": 166.1, "ωB97M(2)": 172.2}, "agreement": "The 4 values agree on its sign. They span 24 kJ/mol, or 15% of ωB97M-V's.", "its_parts_kJ_per_mol": {"ωB97M-V electronic energy": 175.2, "spin–orbit shift": 0.0, "PBE0-D3(BJ) zero-point energy": -22.0, "heating to 298 K": 5.3}, "PBE0-D3(BJ)_entropy_at_298_K_J_per_mol_K": 246, "ωB97M-V_Gibbs_energy_at_1_bar_kJ_per_mol": {"298 K": 85, "500 K": 36, "700 K": -13}, "D3(BJ)_dispersion's_part_of_PBE0's_value_kJ_per_mol": 52.3}, "the_broken_bond_in_PBE0-D3(BJ)": {"ligand": "dmp", "binds": "by 2 of its 2 possible donor atoms", "distances_Å": {"Cr–C": 2.079, "Cr–N": 2.493}, "sum_of_those_bonds'_orders": 0.83, "ligand's_intrinsic_charge_e": -0.37, "ligand's_Bader_charge_e": -0.46, "electronic_energy_to_part_the_unrelaxed_fragments_kJ_per_mol": 321, "their_relaxation_afterwards_kJ_per_mol": {"the rest": -105, "the ligand": -49}}, "ceilings_on_the_rate": {"method": "A rough ceiling, as no path was searched: the equilibrium constant, times the rate at which the two products would rejoin if every collision of hard spheres 5 Å across did so, and at most kT/h. A barrier to rejoining, a change of spin or the need to line up makes the real rate lower, perhaps by powers of ten. It's the forward rate alone, in the high-pressure limit, so a small molecule at a reactor's pressure can be far slower, and a surface far faster. The rates aren't checked against measurements, and an error of 10 kJ/mol changes one 8-fold at 300 °C. The methods share their entropies, whose error can be tenfold too, and isn't in the spread.", "200 °C": {"log10_of_the_rate_per_s": {"ωB97M-V": 5.0, "PBE0-D3(BJ)": 6.1, "r²SCAN-D4": 4.2, "ωB97M(2)": 3.5}, "spread_across_methods_in_powers_of_ten": 2.6, "in_ωB97M-V": {"set_by": "the products' parting", "ΔH_kJ_per_mol": 158, "log10_of_the_prefactor_of_exp(−ΔH/RT)_per_s": 22.5}}, "300 °C": {"log10_of_the_rate_per_s": {"ωB97M-V": 8.0, "PBE0-D3(BJ)": 8.9, "r²SCAN-D4": 7.3, "ωB97M(2)": 6.8}, "spread_across_methods_in_powers_of_ten": 2.1, "in_ωB97M-V": {"set_by": "the products' parting", "ΔH_kJ_per_mol": 158, "log10_of_the_prefactor_of_exp(−ΔH/RT)_per_s": 22.4}}, "400 °C": {"log10_of_the_rate_per_s": {"ωB97M-V": 10.1, "PBE0-D3(BJ)": 10.9, "r²SCAN-D4": 9.5, "ωB97M(2)": 9.0}, "spread_across_methods_in_powers_of_ten": 1.8, "in_ωB97M-V": {"set_by": "the products' parting", "ΔH_kJ_per_mol": 157, "log10_of_the_prefactor_of_exp(−ΔH/RT)_per_s": 22.3}}}, "species": [{"species": "Cr(dmp)3", "name": "tris(3-dimethylaminopropyl)chromium", "formula": "C15H36CrN3", "spin": "quartet", "⟨S²⟩_in_ωB97M-V": 3.835, "spins_tried": ["doublet", "quartet"], "starts_relaxed": {"by the learned potential": 38, "by DFT, until clearly higher": 4}, "in_PBE0-D3(BJ)": {"bonds_to_the_centre": [{"ligand": "dmp", "count": 1, "binds": "by 2 of its 2 possible donor atoms", "distances_Å": {"Cr–C": 2.079, "Cr–N": 2.493}, "sum_of_those_bonds'_orders": 0.83, "ligand's_intrinsic_charge_e": -0.37}, {"ligand": "dmp", "count": 2, "binds": "by 2 of its 2 possible donor atoms", "distances_Å": {"Cr–C": 2.082, "Cr–N": 2.465}, "sum_of_those_bonds'_orders": 0.84, "ligand's_intrinsic_charge_e": -0.39}], "angles_degrees": {"C–Cr–C": [90, 93, 94], "C–Cr–N": [79, 80, 81, 87, 89, 93, 169, 172, 173], "N–Cr–N": [94, 99, 102]}, "centre's_charge_e": {"intrinsic": 1.12, "Bader": 1.4}, "centre's_intrinsic_spin_population": 3.34, "dipole_moment_D": 5.75, "highest_filled_level_eV": -5.29, "orbital_gap_eV": 4.89, "zero_point_energy_kJ_per_mol": 1326.5, "entropy_at_298_K_J_per_mol_K": 656, "strongest_harmonic_infrared_bands_[cm⁻¹,km/mol]": [[1010, 87], [2966, 117], [2983, 88], [2993, 693], [3070, 116]], "atoms_Å": "Cr 0.000 0.000 0.000; C 0.673 0.402 -1.925; C 0.569 1.872 -2.291; C -0.744 2.428 -1.792; N -0.902 2.301 -0.331; C -2.302 2.560 -0.021; C -0.101 3.312 0.344; H 1.680 0.019 -2.119; H 0.004 -0.178 -2.571; H 1.399 2.449 -1.870; H 0.614 2.058 -3.373; H -0.886 3.484 -2.074; H -1.557 1.857 -2.246; H -2.448 2.623 1.056; H -2.626 3.518 -0.454; H -2.924 1.764 -0.424; H -0.413 4.327 0.055; H 0.949 3.196 0.089; H -0.214 3.213 1.424; C -1.837 -0.710 -0.674; C -2.819 -0.968 0.459; C -2.095 -1.528 1.662; N -1.027 -0.635 2.149; C -0.251 -1.377 3.133; C -1.609 0.519 2.821; H -2.286 -0.064 -1.437; H -1.608 -1.655 -1.180; H -3.614 -1.679 0.194; H -3.346 -0.051 0.746; H -1.613 -2.465 1.376; H -2.783 -1.750 2.495; H 0.244 -2.222 2.659; H 0.502 -0.738 3.593; H -0.902 -1.755 3.935; H -0.824 1.212 3.124; H -2.290 1.036 2.153; H -2.171 0.217 3.717; C 0.913 -1.859 -0.077; C 2.411 -1.738 0.156; C 2.695 -0.774 1.289; N 2.164 0.575 1.015; C 2.148 1.339 2.255; C 3.067 1.252 0.089; H 0.477 -2.552 0.654; H 0.712 -2.291 -1.061; H 2.895 -2.693 0.403; H 2.908 -1.388 -0.753; H 2.209 -1.138 2.194; H 3.772 -0.696 1.510; H 1.458 0.890 2.967; H 3.145 1.372 2.716; H 1.830 2.362 2.062; H 4.080 1.309 0.513; H 2.722 2.267 -0.100; H 3.106 0.726 -0.859"}}, {"species": "Cr(dmp)2", "name": "bis(3-dimethylaminopropyl)chromium", "formula": "C10H24CrN2", "spin": "quintet", "⟨S²⟩_in_ωB97M-V": 6.022, "spins_tried": ["singlet", "triplet", "quintet"], "starts_relaxed": {"by the learned potential": 46, "by DFT, until clearly higher": 6}, "in_PBE0-D3(BJ)": {"bonds_to_the_centre": [{"ligand": "dmp", "count": 2, "binds": "by 2 of its 2 possible donor atoms", "distances_Å": {"Cr–C": 2.158, "Cr–N": 2.147}, "sum_of_those_bonds'_orders": 0.78, "ligand's_intrinsic_charge_e": -0.49}], "angles_degrees": {"C–Cr–C": [179], "C–Cr–N": [83, 97], "N–Cr–N": [178]}, "centre's_charge_e": {"intrinsic": 0.97, "Bader": 1.18}, "centre's_intrinsic_spin_population": 4.11, "dipole_moment_D": 0.18, "highest_filled_level_eV": -4.75, "orbital_gap_eV": 4.46, "zero_point_energy_kJ_per_mol": 877.9, "entropy_at_298_K_J_per_mol_K": 533, "strongest_harmonic_infrared_bands_[cm⁻¹,km/mol]": [[890, 75], [2960, 110], [2995, 321], [3003, 290], [3020, 93]], "atoms_Å": "Cr 0.000 0.000 0.000; C -1.692 0.636 1.177; C -2.871 -0.251 0.783; C -2.809 -0.537 -0.704; N -1.494 -1.091 -1.090; C -1.322 -1.024 -2.538; C -1.372 -2.483 -0.658; H -1.928 1.677 0.899; H -1.582 0.649 2.270; H -2.841 -1.196 1.337; H -3.862 0.175 0.996; H -3.607 -1.213 -1.048; H -2.921 0.406 -1.247; H -1.370 0.015 -2.864; H -2.108 -1.592 -3.054; H -0.348 -1.427 -2.808; H -1.478 -2.551 0.423; H -2.146 -3.107 -1.127; H -0.389 -2.859 -0.938; C 1.690 -0.619 -1.191; C 2.948 -0.243 -0.412; C 2.724 1.079 0.297; N 1.502 1.043 1.126; C 1.108 2.396 1.506; C 1.720 0.251 2.337; H 1.742 -1.671 -1.501; H 1.673 -0.042 -2.130; H 3.187 -1.015 0.327; H 3.856 -0.139 -1.022; H 3.579 1.387 0.918; H 2.567 1.857 -0.455; H 0.903 2.982 0.610; H 0.203 2.357 2.109; H 1.905 2.892 2.076; H 2.524 0.685 2.947; H 1.995 -0.769 2.073; H 0.800 0.226 2.918"}}, {"species": "dmp", "name": "3-dimethylaminopropyl radical", "formula": "C5H12N", "smiles": "[CH2]CCN(C)C", "spin": "doublet", "⟨S²⟩_in_ωB97M-V": 0.753}], "run_times": ["search over shapes, conformers and spins, with the learned potential OrbMol-v2, 3 runs (18 to 55 atoms): 28 to 1,060 s each on 4 vCPUs (AMD EPYC).", "PBE0-D3(BJ) relaxations and vibrations, in the DFT code (55 atoms): 2,230 s on 32 vCPUs (AMD EPYC).", "single points in four functionals, with PBE0's charges and bond orders, in the DFT code (55 atoms): 487 s on 32 vCPUs (AMD EPYC).", "PBE0-D3(BJ) relaxations and vibrations, in the DFT code (37 atoms): 3,586 s on 16 vCPUs (AMD EPYC).", "single points in four functionals, with PBE0's charges and bond orders, in the DFT code (37 atoms): 540 s on 16 vCPUs (AMD EPYC).", "PBE0-D3(BJ) relaxations and vibrations, in the DFT code (18 atoms): 72 s on 8 vCPUs (AMD EPYC).", "single points in four functionals, with PBE0's charges and bond orders, in the DFT code (18 atoms): 45 s on 8 vCPUs (AMD EPYC).", "PBE0-D3(BJ) single points of the two unrelaxed fragments, in the DFT code (37 atoms): 44 s on 16 vCPUs (AMD EPYC)."]}